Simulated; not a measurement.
{"formula": "La4AsTe2Se", "space_group": "P2/m", "property": "plasma frequency and Fermi velocity", "method": {"name": "r²SCAN+rVV10", "program": "The DFT code and BoltzTraP2 26.3.1", "known_error": "In our tests on 28 metals, its plasma frequencies missed the measured ones by 13% in the median and were mostly too high, most of all in the magnets Fe and FeSn, at 1.7 and 2.6 times the measured."}, "notes": ["BoltzTraP2 interpolated the bands from 1743 irreducible k-points. The sums over the Fermi surface are at 300 K, without spin–orbit coupling. The plasma frequency is Drude's, unscreened. All electrons are taken to have one mean free path λ, which isn't calculated. Correlations that make electrons heavier are left out."], "structure": {"cell": {"a": 7.647, "b": 4.412, "c": 7.826, "beta": 108.92}, "sites": [["La", "2m", 0.2549, 0, 0.7769], ["La", "2n", 0.2367, 0.5, 0.2219], ["As", "1a", 0, 0, 0], ["Te", "1f", 0, 0.5, 0.5], ["Te", "1g", 0.5, 0, 0.5], ["Se", "1e", 0.5, 0.5, 0]], "relaxed_in": "r²SCAN+rVV10", "starting_structure": "a calculated one from the Alexandria database"}, "values": {"plasma_frequency_eV": 3.06, "rms_fermi_velocity_1e5_m_per_s": 5.0, "resistivity_times_mean_free_path_1e-16_ohm_m2": 27.7, "lowest_plasma_frequency_eV": 2.6, "highest_plasma_frequency_eV": 3.35, "resistivity_times_mean_free_path_along_best_axis_1e-16_ohm_m2": 23.5, "resistivity_times_mean_free_path_along_worst_axis_1e-16_ohm_m2": 36.3}, "ground_state": {"method": "r²SCAN+rVV10", "program": "dft", "energy_above_hull_meV_per_atom": 0, "magnetic_order": "none"}, "notes_on_the_results": {"notes": ["The plasma frequency is 3.35 eV at 2° from a, 3.18 along b and 2.60 at 2° from the normal to the ab plane, with a root mean square of 3.06. On their own k-mesh, these sums have 0.45 states per eV and atom at the Fermi level.", "The resistivity times λ is 23.5 × 10⁻¹⁶ Ω m² at 2° from a, 26.1 along b and 36.3 at 2° from the normal to the ab plane, with a harmonic mean of 27.7."]}, "run_times": {"this_property": ["r²SCAN+rVV10 single point with band energies, 7 runs (8 atoms, 200 k-points): from 14 s (bands at 91 k-points) to 57 s (bands at 1,743 k-points) on 16 vCPUs (AMD EPYC), summing to 3.1 min.", "BoltzTraP2, band interpolation and Boltzmann transport, 4 runs (8 atoms, 4 bands): from 2 s (91 irreducible k-points) to 11 s (1,743 irreducible k-points) on 4 vCPUs (AMD EPYC), summing to 19 s.", "Together these used 50 vCPU-minutes."]}}